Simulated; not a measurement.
{"formula": "In5Ga6Sn", "space_group": "C2/m", "property": "Bader charges", "method": {"name": "r²SCAN, with Bader's analysis of the density", "program": "our DFT code", "known_error": "In our tests on over 100 crystals, our DFT code's and VASP's mean charges of an element differed by 0.01 e in the median, and by about 0.3 e at most, in perchlorates, where our DFT code's match a calculation with all the electrons."}, "notes": ["A Bader charge is not an oxidation state: in a salt it's usually smaller, and in an alloy it also counts how the atoms share the space.", "Our own script averages the atoms' charges, and gives any maximum of the density on a bond between two like atoms of a non-metal or metalloid to those atoms.", "Electrons between the atoms, as in an electride, count as an atom's unless the density has a maximum there.", "The values leave out spin–orbit coupling.", "The remaining notes are on the crystal's structure and ground state.", "r²SCAN puts grey tin, the reference for Sn, about 0.1 eV per atom too far below white tin, the metal (against the real difference in Mehl et al., arXiv:2010.07168). So a metal's formation energy can be about 0.1 eV too high for each Sn atom, as our fit to measured intermetallics also finds, with a wide scatter. That changes its energy above the hull only where elemental Sn is a competing phase."], "structure": {"cell": {"a": 9.584, "b": 12.911, "c": 4.983, "beta": 119.57}, "sites": [["In", "2a", 0, 0, 0], ["In", "4g", 0, 0.3335, 0], ["In", "4h", 0, 0.1675, 0.5], ["Ga", "4i", 0.2489, 0, 0.7483], ["Ga", "8j", 0.2492, 0.166, 0.2549], ["Sn", "2d", 0, 0.5, 0.5]], "relaxed_in": "r²SCAN", "starting_structure": "a calculated one from the Alexandria database"}, "values": {"mean_charges_e": {"In": 0.13, "Ga": -0.11, "Sn": -0.03}, "mean_basin_volumes_Å3": {"In": 23.3, "Ga": 21.0, "Sn": 25.4}}, "ground_state": {"method": "r²SCAN", "program": "our DFT code", "energy_above_hull_meV_per_atom": 122, "magnetic_order": "none"}, "run_times": {"this_property": ["Our DFT code, r²SCAN single point with Bader charges (12 atoms, 360 k-points): 17 s on 16 vCPUs (AMD EPYC)."]}}